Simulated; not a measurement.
{"formula": "C16H11OCl", "space_group": "P1", "property": "relaxed structure and formation energy", "method": {"name": "r²SCAN+rVV10", "program": "dft", "known_error": "On molecular and organic crystals with hydrogen in our tests, none with a Hubbard U, it put 14 formation energies 0.1 eV per atom below their measured enthalpies, and made volumes 5% too small, on average. Its competing phases and elements may have used any of our builds. Put on one zero, their energies agreed within 0.13 meV per atom in nine of ten, but about one magnetic run in fifty ended in another state."}, "notes": ["The hull is built from a list of measured and predicted phases of these elements, in the same method. Most of those were relaxed by a learned potential and then loosely by DFT, which in a few left the potential's cell as it was.", "The formation energy leaves out zero-point energy, which matters with so much hydrogen.", "The cohesive energy is relative to free atoms, and not to free molecules.", "An organic compound can lie far above the hull and still keep, since its bonds change only over high barriers.", "A label such as C1 counts that element's sites, in the structure's order.", "The formation energy is relative to graphite, H₂ molecules, O₂ molecules and Cl₂ molecules.", "Our list of phases has no other structure of this formula, so none was compared.", "In a crystal of molecules, the gap in r²SCAN+rVV10 was typically 35 to 45% narrower than by G₀W₀ in our tests."], "values": {"formation_energy_eV_per_atom": -0.056, "energy_above_hull_meV_per_atom": 200, "cohesive_energy_eV_per_atom": 5.34, "band_gap_eV": 2.34, "gap_is_direct": true, "least_direct_gap_eV": 2.34, "density_g_per_cm3": 1.49, "volume_Å3_per_atom": 9.82, "magnetic_order": "none", "dimensions_of_bonding": 0, "is_polar": true, "nearest_neighbours_Å": {"C–H": 1.08, "C–O": 1.23, "C–C": 1.35, "C–Cl": 1.74}, "neighbours": {"C1, C8 and C10": "3 C at 1.39 to 1.50 Å", "C2, C3, C4, C6, C7, C9, C14, C15 and C16": "1 H at 1.08 to 1.09 Å and 2 C at 1.35 to 1.45 Å (C–C–C 118 to 130°)", "C5": "2 C at 1.39 Å (121° apart) and 1 Cl at 1.74 Å", "C11": "2 H at 1.10 Å (105° apart) and 2 C at 1.50 Å (C–C–C 104°)", "C12": "1 O at 1.23 Å and 2 C at 1.47 and 1.49 Å", "C13": "3 C (1 at 1.35, 1 at 1.49 and 1 at 1.50 Å)", "H1, H2, H3, H4, H5, H6, H7, H8, H9, H10 and H11": "1 C at 1.08 to 1.10 Å", "O": "1 C at 1.23 Å", "Cl": "1 C at 1.74 Å"}, "lowest_mixture_of_other_formulas": [{"formula": "C", "share_of_atoms": 0.483}, {"formula": "CH4", "space_group": "I-43m", "share_of_atoms": 0.345, "formation_energy_eV_per_atom": -0.258, "structure_is_from": "the Materials Project"}, {"formula": "(H3O)Cl", "space_group": "R3m", "share_of_atoms": 0.172, "formation_energy_eV_per_atom": -0.969, "structure_is_from": "the Materials Project"}], "energy_above_that_mixture_meV_per_atom": 200}, "measured": ["Measured at 100 K: a = 3.865 Å, b = 6.523 Å, c = 12.170 Å, α = 91.37°, β = 95.91° and γ = 103.48° (Ali et al., Acta Crystallographica E, 2011; COD 2231115). The relaxed volume is 3.9% smaller. In the measured cell, the relaxed fractional coordinates put every atom but H within 0.05 Å of its measured place, and every H within 0.18 Å. A measured place of H is often rough, above all where it was found with X-rays, which hardly see H and put it too near the atom that it is bonded to.", "Measured: volume 10.22 Å³/atom (100 K, diffraction)."], "structure": {"cell": {"a": 3.795, "b": 6.417, "c": 12.065, "alpha": 92.06, "beta": 95.59, "gamma": 102.69}, "sites": [["C", "1a", 0, 0, 0], ["C", "1a", -0.0029, 0.9438, 0.474], ["C", "1a", 0.1086, 0.8451, 0.5677], ["C", "1a", 0.1151, 0.1641, 0.4646], ["C", "1a", 0.1417, 0.7421, 0.1727], ["C", "1a", 0.212, 0.0872, 0.0998], ["C", "1a", 0.2837, 0.9613, 0.1863], ["C", "1a", 0.3415, 0.9703, 0.6524], ["C", "1a", 0.3501, 0.2895, 0.5487], ["C", "1a", 0.4621, 0.1899, 0.6422], ["C", "1a", 0.4989, 0.9012, 0.7603], ["C", "1a", 0.7114, 0.2838, 0.7411], ["C", "1a", 0.7339, 0.1049, 0.8151], ["C", "1a", 0.858, 0.7776, 0.99], ["C", "1a", 0.9287, 0.6499, 0.0757], ["C", "1a", 0.9417, 0.1442, 0.914], ["H", "1a", 0.0133, 0.6748, 0.5758], ["H", "1a", 0.0173, 0.2362, 0.3913], ["H", "1a", 0.0866, 0.3105, 0.9316], ["H", "1a", 0.3211, 0.2585, 0.1098], ["H", "1a", 0.285, 0.827, 0.8106], ["H", "1a", 0.4479, 0.0313, 0.2626], ["H", "1a", 0.4438, 0.4608, 0.543], ["H", "1a", 0.6508, 0.7779, 0.745], ["H", "1a", 0.6964, 0.7013, 0.9147], ["H", "1a", 0.8216, 0.4786, 0.0671], ["H", "1a", 0.8128, 0.8485, 0.4075], ["O", "1a", 0.872, 0.4716, 0.7596], ["Cl", "1a", 0.2364, 0.5778, 0.2775]], "relaxed_in": "r²SCAN+rVV10", "before_relaxation": {"source": "a measured one from the Crystallography Open Database", "space_group": "P1", "cell": {"a": 3.865, "b": 6.523, "c": 12.17, "alpha": 91.37, "beta": 95.91, "gamma": 103.48}, "sites": [["C", "1a", 0, 0, 0], ["C", "1a", 0.0033, 0.9448, 0.4758], ["C", "1a", 0.1127, 0.8478, 0.5683], ["C", "1a", 0.1188, 0.1638, 0.4655], ["C", "1a", 0.1451, 0.7458, 0.1716], ["C", "1a", 0.2127, 0.0854, 0.0986], ["C", "1a", 0.285, 0.9623, 0.184], ["C", "1a", 0.344, 0.9725, 0.6533], ["C", "1a", 0.3517, 0.2858, 0.5504], ["C", "1a", 0.4588, 0.1903, 0.6431], ["C", "1a", 0.5003, 0.9014, 0.7608], ["C", "1a", 0.7056, 0.2821, 0.7422], ["C", "1a", 0.7327, 0.1056, 0.8163], ["C", "1a", 0.8629, 0.7802, 0.9902], ["C", "1a", 0.9341, 0.6537, 0.0755], ["C", "1a", 0.94, 0.1436, 0.9133], ["H", "1a", 0.0328, 0.6997, 0.5742], ["H", "1a", 0.0392, 0.2279, 0.4015], ["H", "1a", 0.0683, 0.2862, 0.9281], ["H", "1a", 0.3099, 0.2335, 0.1064], ["H", "1a", 0.3096, 0.8367, 0.8064], ["H", "1a", 0.4276, 0.024, 0.2501], ["H", "1a", 0.4356, 0.4335, 0.5442], ["H", "1a", 0.6454, 0.7986, 0.7471], ["H", "1a", 0.7198, 0.7175, 0.9243], ["H", "1a", 0.8395, 0.5053, 0.0684], ["H", "1a", 0.8462, 0.8616, 0.4177], ["O", "1a", 0.8623, 0.4678, 0.7602], ["Cl", "1a", 0.2421, 0.5816, 0.276]]}}, "notes_on_the_results": {"notes": ["DFT reaches this structure both by itself and after a learned potential has taken the relaxation's first steps. No distortion of lower symmetry was looked for, except any that an order of spins or orbitals brings, so the crystal may be unstable against one.", "The strongest bonds, judged by their lengths, form separate C₁₆H₁₁OCl groups, and the shortest contact between those is H–H at 2.22 Å. Between atoms other than H it is C–O at 3.22 Å.", "No moments survive from a start with parallel spins.", "The band gap is direct, at the zone-boundary point k = (0, 0, 0.5). Here k is in the reciprocal axes of the conventional cell."]}, "run_times": {"relaxation_and_ground_state": ["The learned potential PET-MAD, first guess at the structure, which DFT may not use (29 atoms): 31 s on 4 vCPUs (AMD EPYC).", "r²SCAN+rVV10 single point, 2 runs (29 atoms, spin-polarised): 11 s (30 k-points) and 12 s (36 k-points) on 16 vCPUs (AMD EPYC).", "r²SCAN+rVV10 relaxation, 5 runs (29 atoms): from 8 s (36 k-points, 2 steps) to 25 s (160 k-points, 2 steps) on 16 vCPUs (AMD EPYC), summing to 83 s.", "r²SCAN+rVV10 single point with band energies, 2 runs (29 atoms, 36 k-points): 10 s (bands at 24 k-points) and 16 s (bands at 148 k-points) on 16 vCPUs (AMD EPYC).", "Together these used 37 vCPU-minutes."]}}